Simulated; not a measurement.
{"formula": "Ga2SeS2", "space_group": "Imm2", "property": "Seebeck coefficient against doping and temperature", "of": {"carriers": "holes"}, "method": {"name": "Boltzmann equation at a constant relaxation time, on r²SCAN's bands with spin–orbit coupling", "program": "The DFT code and BoltzTraP2 26.3.1", "known_error": "In our only tests with gaps over 1 eV in r²SCAN, on three oxides and TiCoSb, whose gaps reach 2.2 eV, it fell short of all 14 measured coefficients, typically by a third."}, "notes": ["BoltzTraP2 interpolated the bands from 260 k-points that symmetry leaves distinct, and misses further points near the edges by about 1 meV.", "Each mass is that of one parabolic band with as many holes and the same conductivity or Seebeck coefficient.", "While one sign of carrier conducts, the coefficient depends on how the relaxation time changes with energy, and not on its length. The second set of values has scattering in proportion to the density of states, which in doped crystals missed measurements by more, nearly always falling short, and sometimes had the wrong sign.", "Doping only moves the Fermi level in the static crystal's bands, which is crude at 10²¹ per cm³. Phonon drag and polarons are left out, and whether the crystal can be so doped or so heated isn't calculated.", "The remaining notes are on the crystal's structure and ground state.", "The gap in r²SCAN is typically 20 to 30% too narrow, by our tests."], "caution": "Some of these results are doubtful; see the notes after them.", "values": {"net_doping_per_cm3": [1e+18, 1e+19, 1e+20, 1e+21], "seebeck_coefficient_microvolt_per_K": {"300 K": [551, 354, 172, 57], "600 K": [652, 454, 261, 98], "900 K": [686, 504, 308, 125]}, "seebeck_coefficient_with_scattering_by_density_of_states_microvolt_per_K": {"300 K": [492, 297, 121, 28], "600 K": [588, 391, 202, 79], "900 K": [476, 455, 265, 119]}, "seebeck_coefficient_by_axis_microvolt_per_K": {"a": {"300 K": [554, 357, 175, 61], "600 K": [657, 460, 267, 104], "900 K": [701, 511, 315, 130]}, "b": {"300 K": [531, 334, 148, 6], "600 K": [602, 404, 208, 24], "900 K": [572, 438, 241, 44]}, "c": {"300 K": [544, 347, 163, 18], "600 K": [621, 423, 228, 35], "900 K": [567, 453, 256, 51]}}, "conductivity_over_relaxation_time_1e18_per_ohm_m_s": {"300 K": [0.034, 0.34, 3.4, 31], "600 K": [0.033, 0.33, 3.3, 30], "900 K": [0.031, 0.31, 3.1, 28]}, "conductivity_over_relaxation_time_by_axis_1e18_per_ohm_m_s": {"a": {"300 K": [0.086, 0.86, 8.7, 85], "600 K": [0.086, 0.86, 8.5, 82], "900 K": [0.084, 0.83, 8.3, 79]}, "b": {"300 K": [0.0084, 0.083, 0.77, 3.3], "600 K": [0.0061, 0.061, 0.56, 2.7], "900 K": [0.0046, 0.044, 0.41, 2.2]}, "c": {"300 K": [0.0082, 0.082, 0.79, 5.1], "600 K": [0.0069, 0.068, 0.66, 4.0], "900 K": [0.0057, 0.053, 0.51, 3.2]}}, "undoped_seebeck_coefficient_microvolt_per_K": {"600 K": -487, "900 K": -317}, "undoped_seebeck_coefficient_with_scattering_by_density_of_states_microvolt_per_K": {"600 K": -925, "900 K": -612}, "undoped_seebeck_coefficient_by_axis_microvolt_per_K": {"a": {"600 K": -151, "900 K": -77}, "b": {"600 K": -843, "900 K": -615}, "c": {"600 K": -895, "900 K": -651}}, "undoped_conductivity_over_relaxation_time_1e18_per_ohm_m_s": {"600 K": 9.7e-05, "900 K": 0.0069}, "undoped_conductivity_over_relaxation_time_by_axis_1e18_per_ohm_m_s": {"a": {"600 K": 0.00016, "900 K": 0.012}, "b": {"600 K": 5.4e-05, "900 K": 0.0035}, "c": {"600 K": 8.2e-05, "900 K": 0.0054}}, "undoped_carriers_of_each_sign_per_cm3": {"600 K": 720000000000000.0, "900 K": 5.7e+16}, "fermi_level_below_the_valence_band_top_eV": {"300 K": [-0.1, -0.04, 0.04, 0.2], "600 K": [-0.26, -0.14, -0.01, 0.19], "900 K": [-0.44, -0.26, -0.07, 0.17]}, "conductivity_mass_in_electron_masses": {"300 K": [0.82, 0.82, 0.83, 0.91], "600 K": [0.86, 0.86, 0.87, 0.95], "900 K": [0.91, 0.91, 0.92, 1.0]}, "seebeck_mass_in_electron_masses": {"300 K": [1.6, 1.6, 1.6, 1.9], "600 K": [1.7, 1.7, 1.7, 1.8], "900 K": [1.7, 1.7, 1.7, 1.6]}, "highest_power_factor_over_relaxation_time_1e10_W_per_m_K2_s": {"300 K": 11, "600 K": 32, "900 K": 47}, "doping_at_that_power_factor_per_cm3": {"300 K": 4e+20, "600 K": 5e+20, "900 K": 6e+20}, "seebeck_coefficient_at_that_power_factor_microvolt_per_K": {"300 K": 90, "600 K": 140, "900 K": 163}, "with_a_coefficient_of_at_least_100_microvolt_per_K": {"highest_power_factor_over_relaxation_time_1e10_W_per_m_K2_s": {"300 K": 11}, "doping_at_that_power_factor_per_cm3": {"300 K": 3e+20}, "seebeck_coefficient_at_that_power_factor_microvolt_per_K": {"300 K": 100}}, "gap_of_these_bands_eV": 1.12}, "structure": {"cell": {"a": 3.703, "b": 11.458, "c": 5.411}, "sites": [["Ga", "4d", 0, 0.1619, 0], ["Se", "2a", 0, 0, 0.2591], ["S", "4d", 0, 0.3308, 0.2391]], "relaxed_in": "r²SCAN", "starting_structure": "a calculated one, made by putting other elements into a structure from the Materials Project or the Crystallography Open Database and relaxing it with the learned potential PET-OMat"}, "ground_state": {"method": "r²SCAN", "program": "dft", "energy_above_hull_meV_per_atom": 15, "magnetic_order": "none"}, "notes_on_the_results": {"notes": ["The undoped crystal's own electrons and holes change the coefficient by 10 μV/K or more up to 10¹⁸ per cm³ at 900 K, and the second set's often at heavier doping and lower temperature too. Those values hang on the gap, and on giving electrons and holes the same relaxation time. r²SCAN usually makes a gap too narrow. HSE06 gives these bands a gap of 1.66 eV.", "The bands have a gap of 1.12 eV, against a gap of 1.12 eV without spin–orbit coupling.", "Within 0.3 eV of their top, the valence bands have maxima at the zone-boundary point k = (0, 1, 0) (one valley). Here k is in the reciprocal axes of the conventional cell. Valleys with a barrier of under 15 meV between them count as one.", "The undoped values hang on the gap, and the coefficient above all on the assumption that electrons and holes have the same relaxation time. At 600 and 900 K they hold only for a perfect crystal, since a real one's defects can outnumber so few carriers. At 600 K the coefficient can be tens of μV/K off, since the sums count no state over 18 kT from the Fermi level. At 300 K the gap is too wide for the sums to give them.", "The values without an axis are for grains of all orientations side by side. It can conduct under 5% as well along b and along c as it does at best, so the coefficient there is of little use, and a few carriers of the other sign can set it.", "The highest power factor is sought among the dopings of 10¹⁷ to 10²¹ per cm³ that give the coefficient the carriers' own sign, and leave the Fermi level within 0.5 eV of the gap. At 300 K its coefficient is under 100 μV/K in size, so the carriers' own conduction of heat would leave a poor thermoelectric.", "The remaining notes are on the crystal's structure and ground state.", "The crystal lies 15 meV per atom above another structure of this formula, one built by analogy with a form of Ga₂TeS₂, in space group I4_1md."]}, "run_times": {"this_property": ["r²SCAN+SOC single point with band energies, 3 runs (5 atoms, 72 k-points): from 11 s (bands at 65 k-points) to 15 s (bands at 109 k-points) on 16 vCPUs (Intel Xeon), summing to 38 s.", "r²SCAN+SOC single point with band energies (5 atoms, 72 k-points, bands at 4 k-points): 21 s on 4 vCPUs (Intel Xeon).", "BoltzTraP2, band interpolation and Boltzmann transport (5 atoms, 8 bands, 260 irreducible k-points): 17 s on 4 vCPUs (Intel Xeon).", "BoltzTraP2, band interpolation and search for valleys (5 atoms, 8 bands, 260 irreducible k-points): 13 s on 4 vCPUs (Intel Xeon).", "Together these used 14 vCPU-minutes."]}}